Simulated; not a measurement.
{"formula": "Li3CaCuN2", "space_group": "Imma", "property": "effective masses", "method": {"name": "r²SCAN without spin–orbit coupling or phonons, as the bare bands' conductivity masses, averaged over each edge's carriers at 300 K", "program": "The DFT code and BoltzTraP2 26.3.1"}, "notes": ["A carrier's mass is the harmonic mean over directions.", "The distance to the next band is the least at one k-point, among the states within 0.1 eV of the edge.", "Values are capped at 50 mₑ. A heavier mass is only rough, and the interpolation's noise can make it far too light.", "Coordinates of k are in the reciprocal axes of the conventional cell."], "caution": "Some of these results are doubtful; see the notes after them.", "structure": {"cell": {"a": 3.623, "b": 3.79, "c": 25.942}, "sites": [["Li", "4e", 0, 0.25, 0.0222], ["Li", "4e", 0, 0.25, 0.228], ["Li", "4e", 0, 0.25, 0.692], ["Ca", "4e", 0, 0.25, 0.1259], ["Cu", "4e", 0, 0.25, 0.5575], ["N", "4e", 0, 0.25, 0.3095], ["N", "4e", 0, 0.25, 0.9392]], "relaxed_in": "r²SCAN", "starting_structure": "a calculated one, made by putting other elements into a structure from the Materials Project or the Crystallography Open Database and relaxing it with the learned potential PET-OMat"}, "values": {"electron_mass_mₑ": 0.29, "electron_masses_by_direction_mₑ": {"along a": 0.14, "along b": 0.33, "along c": "over 50"}, "electron_density_of_states_mass_mₑ": 1.2, "effective_density_of_conduction_states_at_300_K_per_cm3": 3.2e+19, "conduction_bottom_at": "near k = (0.5, 0.48, 0.39)", "distance_to_the_next_conduction_band_eV": 0.0, "hole_mass_mₑ": 1.5, "hole_masses_by_direction_mₑ": {"along a": 0.59, "along b": 3.6, "along c": "over 50"}, "hole_density_of_states_mass_mₑ": 2.9, "effective_density_of_valence_states_at_300_K_per_cm3": 1.2e+20, "valence_top_at": "zone-boundary point k = (0.5, 0, 0.5)", "distance_to_the_next_valence_band_eV": 0.02}, "ground_state": {"method": "r²SCAN", "program": "dft", "energy_above_hull_meV_per_atom": 28, "magnetic_order": "none"}, "notes_on_the_results": {"notes": ["Electrons, whose edge lies at a point near k = (0.5, 0.48, 0.39): 0.14 mₑ along a, 0.33 along b and 81 along c, with a harmonic mean of 0.29. Their density-of-states mass, with all bands and valleys, is 1.18 mₑ. At the edge's own wavevector, the next band lies 0.06 eV higher. Among the states within 0.1 eV of the edge, that vertical distance falls to zero.", "Holes, whose edge lies at the zone-boundary point k = (0.5, 0, 0.5): 0.59 mₑ along a, 3.62 along b and over 40000 along c, with a harmonic mean of 1.52. Their density-of-states mass, with all bands and valleys, is 2.88 mₑ. At the edge's own wavevector, the next band lies 0.18 eV lower. Among the states within 0.1 eV of the edge, that vertical distance falls to about 0.02 eV.", "The gap of these bands, 0.31 eV, is well under HSE06's with spin–orbit coupling, 1.12, so a light band's mass is probably too light.", "The remaining notes are on the crystal's structure and ground state.", "In r²SCAN, a gap as narrow as this crystal's is often half the real one, or less."], "on_the_method": {"known_error": "These bands' gap is far from HSE06's, which our tests don't cover, and a light band's mass can then be off by a factor of two or more."}}, "run_times": {"this_property": ["r²SCAN single point with band energies, 6 runs (14 atoms, 144 k-points): from 8 s (bands at 67 k-points) to 19 s (bands at 243 k-points) on 16 vCPUs (Intel Xeon), summing to 83 s.", "r²SCAN single point with band energies (14 atoms, 144 k-points, bands at 2 k-points): 7 s on 4 vCPUs (AMD EPYC).", "BoltzTraP2, band interpolation and Boltzmann transport (14 atoms, 6 bands, 664 irreducible k-points): 28 s on 4 vCPUs (AMD EPYC).", "Together these used 24 vCPU-minutes."]}}